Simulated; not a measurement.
{"material": "amorphous Sr₀.₉Al₀.₁O₁.₀₅ on GaN", "family": "amorphous insulators on GaN and silicon carbide", "design": {"channel": "GaN", "host": "Sr", "guest": "Al", "share": 0.1, "nitrogen": 0}, "what": "one cell of amorphous Sr₀.₉Al₀.₁O₁.₀₅", "formula": "Al6Sr49O58", "method": "Quenched from the melt with the learned potential PET-MAD, which also gave the vibrations, and relaxed with its cell in r²SCAN (our DFT code). The gap with vibrations is from one snapshot, so its difference from the gap at rest is noisy. A gap is at Γ. It passes over one filled level for every 20 anions, and up to as many empty ones that are spread over fewer than ten atoms. Our DFT code is version 0.2.0, and VASP is version 6.6.1, in our patched build r10. PET-MAD gives forces in two ways, as the gradient of its energy and by a quicker direct prediction, which needn't agree with it. This cell was quenched with the gradient, and the glasses in the method's own check against measurements with the direct forces. The optical permittivity is from r²SCAN in VASP.", "check_against_measurements": {"summary": "Barriers for holes were compared with 18 photoemission values from three groups, mostly of simple oxides on GaN. A change of insulator within one group's values was 0.63 eV off, against 1.03 eV for predicting no change, but among the metal oxides alone it was hardly better than predicting no change. Barriers for electrons failed the same check (1.6 eV off, no better than no change), and oxynitrides, the interface's own dipole and the other properties are unchecked.", "properties": {"barrier for holes": {"bar": "missed, with an error in a change of 0.63 eV, where 0.5 was allowed and predicting no change gives 1.03", "least_change_taken_as_resolved": "0.65 eV"}}, "failed": {"barrier for electrons": "an error in a change of 1.63 eV, against a bar of 0.50 and 1.60 for predicting no change"}}, "known_limit": "Against 12 measured cases on GaN and SiC, ten of this method's conduction edges were within about 0.8 eV, as often high as low. MgO's was about 3 eV too low, and that of an oxide of Al and Ti 1.5 eV too high. So a change in the barrier for electrons between insulators was no better than predicting none.", "caveats": ["By our own rule, a cell is partly crystallised if its cations' strongest Bragg peak is over half a perfect crystal's. Glassy ones have 0.15 to 0.4 of it, and some lie between.", "The hybrid's gaps of these glasses can miss those of real films by about 2 eV either way. Silica's is 9.9 eV against a measured 8.9 (Afanas'ev and Stesmans, 2000), and MgO's barriers on GaN are 2.3 eV for holes and 0.1 for electrons, against a measured 1.2 and 2.8 (Supardan and colleagues, 2019)."], "quench_ps": 13.8, "partly_crystallised": false, "density_g_cm3": 4.381, "optical_permittivity_zz": 3.3, "gap_ev": {"r2scan": 2.684, "hse06": 3.618, "dielectric_dependent_pbe0": 4.782, "dielectric_dependent_pbe0_with_vibrations": 4.571}, "cations": {"Al": {"anions_around": 4.0, "median_bond_angstrom": 1.772}, "Sr": {"anions_around": 5.449, "median_bond_angstrom": 2.541}}, "largest_force_left_ev_angstrom": 0.054, "structure_from_learned_potential": {"lattice_angstrom": [[12.84, 0.0, 0.0], [0.0, 12.84, 0.0], [0.0, 0.0, 12.84]], "sites_fractional": [["O", 0.8948, 0.2296, 0.601], ["O", 0.8696, 0.2728, 0.0856], ["Sr", 0.4221, 0.4073, 0.5252], ["Sr", 0.9401, 0.5848, 0.1592], ["Sr", 0.6437, 0.0229, 0.7525], ["O", 0.6272, 0.3318, 0.5125], ["O", 0.0842, 0.4902, 0.5334], ["Sr", 0.9817, 0.3833, 0.6685], ["Sr", 0.3373, 0.7412, 0.0825], ["O", 0.6441, 0.6376, 0.6031], ["Al", 0.5679, 0.21, 0.5489], ["O", 0.5591, 0.0784, 0.916], ["O", 0.9264, 0.6916, 0.8009], ["Sr", 0.0071, 0.8573, 0.4588], ["Sr", 0.7466, 0.3166, 0.6704], ["Sr", 0.6934, 0.5486, 0.1874], ["Sr", 0.457, 0.6531, 0.5572], ["O", 0.4329, 0.23, 0.5627], ["Sr", 0.0947, 0.6392, 0.8915], ["O", 0.8662, 0.9324, 0.3629], ["O", 0.3162, 0.0131, 0.4792], ["O", 0.8958, 0.7168, 0.5552], ["Sr", 0.8109, 0.2957, 0.4375], ["Sr", 0.5067, 0.9419, 0.495], ["O", 0.2676, 0.1349, 0.0617], ["O", 0.0312, 0.9126, 0.6379], ["Sr", 0.325, 0.6, 0.7778], ["Al", 0.1061, 0.9102, 0.7544], ["O", 0.5113, 0.6, 0.1086], ["O", 0.8382, 0.4539, 0.5507], ["O", 0.7968, 0.5243, 0.0401], ["O", 0.835, 0.4153, 0.28], ["Sr", 0.2827, 0.1514, 0.6379], ["Sr", 0.1915, 0.5326, 0.1305], ["O", 0.1846, 0.3287, 0.6376], ["Sr", 0.3315, 0.8645, 0.8588], ["Sr", 0.7199, 0.0443, 0.345], ["O", 0.7611, 0.6496, 0.3308], ["O", 0.2988, 0.5357, 0.5886], ["Sr", 0.8106, 0.5899, 0.6816], ["O", 0.2171, 0.8726, 0.0088], ["O", 0.0401, 0.0447, 0.1011], ["Sr", 0.9302, 0.3999, 0.9559], ["Sr", 0.4253, 0.4729, 0.9852], ["O", 0.1273, 0.1274, 0.5048], ["O", 0.5808, 0.115, 0.4526], ["O", 0.2742, 0.6063, 0.9604], ["Sr", 0.1857, 0.0955, 0.905], ["Sr", 0.7854, 0.8265, 0.2162], ["Sr", 0.4113, 0.1893, 0.3597], ["Sr", 0.0634, 0.6783, 0.6391], ["O", 0.0715, 0.5609, 0.2872], ["Sr", 0.4986, 0.7233, 0.2975], ["O", 0.163, 0.7852, 0.7696], ["Sr", 0.9325, 0.5571, 0.4164], ["O", 0.5618, 0.3305, 0.9806], ["Sr", 0.4364, 0.191, 0.0327], ["Al", 0.1866, 0.4654, 0.6237], ["Sr", 0.1842, 0.2574, 0.1635], ["O", 0.3127, 0.3721, 0.3786], ["Al", 0.889, 0.299, 0.2215], ["O", 0.2169, 0.991, 0.7389], ["O", 0.6169, 0.6291, 0.9028], ["Sr", 0.4872, 0.2601, 0.8025], ["O", 0.0158, 0.2717, 0.2715], ["O", 0.9174, 0.7597, 0.0927], ["O", 0.7067, 0.0044, 0.1477], ["O", 0.1586, 0.7425, 0.491], ["O", 0.6119, 0.8783, 0.3471], ["Sr", 0.2186, 0.352, 0.8391], ["O", 0.3177, 0.1968, 0.8218], ["Sr", 0.211, 0.5766, 0.4074], ["Sr", 0.1401, 0.3009, 0.4245], ["Sr", 0.2287, 0.9932, 0.1616], ["Sr", 0.9815, 0.0724, 0.2763], ["O", 0.8267, 0.4269, 0.7948], ["O", 0.0515, 0.2447, 0.8798], ["Al", 0.2027, 0.0567, 0.4134], ["Sr", 0.9409, 0.1328, 0.9795], ["O", 0.1328, 0.9576, 0.3469], ["Sr", 0.0181, 0.1059, 0.6499], ["O", 0.5047, 0.5487, 0.3972], ["Sr", 0.2746, 0.8518, 0.5949], ["O", 0.0173, 0.9701, 0.8437], ["O", 0.6428, 0.8913, 0.6194], ["O", 0.616, 0.1863, 0.6759], ["Sr", 0.5258, 0.974, 0.2087], ["Sr", 0.8718, 0.8512, 0.7289], ["O", 0.4842, 0.7923, 0.969], ["Sr", 0.8046, 0.7005, 0.955], ["O", 0.5138, 0.1587, 0.2022], ["O", 0.1403, 0.5176, 0.7446], ["Sr", 0.2614, 0.8116, 0.3425], ["O", 0.406, 0.7866, 0.4545], ["O", 0.3759, 0.8742, 0.2117], ["Sr", 0.7319, 0.7859, 0.4804], ["O", 0.6666, 0.7474, 0.0908], ["Sr", 0.6826, 0.1924, 0.1167], ["Sr", 0.0331, 0.8798, 0.0147], ["Sr", 0.5919, 0.7567, 0.755], ["O", 0.7295, 0.8684, 0.847], ["Sr", 0.6757, 0.5178, 0.4579], ["Sr", 0.6811, 0.4565, 0.9166], ["Al", 0.5663, 0.6903, 0.0161], ["O", 0.3099, 0.387, 0.1063], ["O", 0.0459, 0.5197, 0.022], ["O", 0.3969, 0.4304, 0.8048], ["Sr", 0.4095, 0.4728, 0.2512], ["O", 0.232, 0.1472, 0.3127], ["O", 0.406, 0.7631, 0.7108], ["O", 0.3107, 0.6377, 0.2499], ["O", 0.813, 0.1944, 0.2792], ["Sr", 0.6338, 0.9236, 0.9922]]}, "structure_after_r2scan": {"lattice_angstrom": [[13.06, 0.334, 0.48], [0.334, 12.555, -0.338], [0.48, -0.338, 12.479]], "sites_fractional": [["O", 0.8417, 0.1404, 0.6145], ["O", 0.8599, 0.2461, 0.1127], ["Sr", 0.3988, 0.3992, 0.5927], ["Sr", 0.9533, 0.5791, 0.16], ["Sr", 0.686, 0.0217, 0.751], ["O", 0.5866, 0.3318, 0.5361], ["O", 0.0864, 0.4953, 0.5351], ["Sr", 0.9875, 0.3891, 0.6994], ["Sr", 0.349, 0.7852, 0.0631], ["O", 0.6408, 0.6236, 0.5962], ["Al", 0.5495, 0.1984, 0.5373], ["O", 0.5266, 0.0294, 0.8581], ["O", 0.9113, 0.66, 0.7819], ["Sr", 0.0055, 0.8525, 0.4475], ["Sr", 0.7293, 0.2923, 0.6695], ["Sr", 0.7093, 0.5609, 0.2013], ["Sr", 0.4648, 0.6462, 0.5351], ["O", 0.4184, 0.2065, 0.5782], ["Sr", 0.0555, 0.6182, 0.9041], ["O", 0.8742, 0.9407, 0.3559], ["O", 0.276, 0.0092, 0.4915], ["O", 0.8966, 0.7024, 0.5397], ["Sr", 0.9174, 0.244, 0.4726], ["Sr", 0.5153, 0.9363, 0.518], ["O", 0.2262, 0.1941, 0.0674], ["O", 0.0165, 0.8967, 0.6427], ["Sr", 0.2935, 0.6512, 0.7847], ["Al", 0.0853, 0.9034, 0.7599], ["O", 0.5518, 0.5624, 0.078], ["O", 0.844, 0.4118, 0.559], ["O", 0.8258, 0.5187, 0.0399], ["O", 0.8103, 0.42, 0.2882], ["Sr", 0.2509, 0.154, 0.6439], ["Sr", 0.2112, 0.567, 0.1204], ["O", 0.2177, 0.3445, 0.6164], ["Sr", 0.3591, 0.96, 0.8337], ["Sr", 0.7447, 0.0395, 0.4641], ["O", 0.8246, 0.6644, 0.2982], ["O", 0.2828, 0.5703, 0.5922], ["Sr", 0.7819, 0.5598, 0.7028], ["O", 0.2592, 0.9363, 0.9948], ["O", 0.0349, 0.0209, 0.0916], ["Sr", 0.9315, 0.3575, 0.9673], ["Sr", 0.4399, 0.4828, 0.9434], ["O", 0.0891, 0.1555, 0.5133], ["O", 0.5662, 0.1125, 0.4199], ["O", 0.2261, 0.6743, 0.9731], ["Sr", 0.1478, 0.1066, 0.9229], ["Sr", 0.7901, 0.8423, 0.2205], ["Sr", 0.4006, 0.2189, 0.3629], ["Sr", 0.053, 0.6775, 0.6334], ["O", 0.0939, 0.5206, 0.2782], ["Sr", 0.5123, 0.7436, 0.2738], ["O", 0.1343, 0.7753, 0.7831], ["Sr", 0.9387, 0.5366, 0.4164], ["O", 0.5439, 0.3223, 0.9213], ["Sr", 0.4054, 0.2327, 0.0426], ["Al", 0.186, 0.481, 0.6253], ["Sr", 0.1425, 0.3384, 0.162], ["O", 0.3325, 0.4027, 0.3843], ["Al", 0.8748, 0.2963, 0.2491], ["O", 0.1868, 0.9899, 0.7384], ["O", 0.6601, 0.6147, 0.8804], ["Sr", 0.4788, 0.2066, 0.7845], ["O", 0.0011, 0.2848, 0.2933], ["O", 0.9619, 0.7349, 0.0569], ["O", 0.7171, 0.0135, 0.1235], ["O", 0.1616, 0.7538, 0.4714], ["O", 0.6315, 0.8728, 0.3557], ["Sr", 0.2115, 0.3602, 0.8529], ["O", 0.3069, 0.1744, 0.8282], ["Sr", 0.2223, 0.5837, 0.3983], ["Sr", 0.1593, 0.3293, 0.4251], ["Sr", 0.2339, 0.042, 0.165], ["Sr", 0.9774, 0.0682, 0.2684], ["O", 0.8206, 0.3886, 0.8047], ["O", 0.0493, 0.25, 0.8159], ["Al", 0.1794, 0.0741, 0.4228], ["Sr", 0.8818, 0.0489, 0.0113], ["O", 0.1261, 0.9771, 0.3386], ["Sr", 0.9998, 0.0983, 0.6872], ["O", 0.5631, 0.5709, 0.3516], ["Sr", 0.2636, 0.8492, 0.5944], ["O", 0.9987, 0.9706, 0.8597], ["O", 0.6819, 0.8894, 0.6098], ["O", 0.6139, 0.1429, 0.6393], ["Sr", 0.5458, 0.0066, 0.2512], ["Sr", 0.8537, 0.8256, 0.7035], ["O", 0.5006, 0.7596, 0.9501], ["Sr", 0.8142, 0.7068, 0.9537], ["O", 0.5006, 0.1902, 0.1939], ["O", 0.124, 0.513, 0.7523], ["Sr", 0.2789, 0.8444, 0.3426], ["O", 0.4183, 0.7967, 0.4494], ["O", 0.4043, 0.9076, 0.2047], ["Sr", 0.7316, 0.7443, 0.4677], ["O", 0.6618, 0.7472, 0.0931], ["Sr", 0.6863, 0.194, 0.1945], ["Sr", 0.0944, 0.853, 0.9971], ["Sr", 0.5851, 0.7605, 0.7583], ["O", 0.7324, 0.8682, 0.8589], ["Sr", 0.6829, 0.4607, 0.4515], ["Sr", 0.69, 0.4371, 0.9463], ["Al", 0.5907, 0.671, 0.0024], ["O", 0.3317, 0.4167, 0.0864], ["O", 0.0792, 0.4539, 0.0184], ["O", 0.3619, 0.4563, 0.7825], ["Sr", 0.4345, 0.4852, 0.2361], ["O", 0.2338, 0.1653, 0.3338], ["O", 0.4108, 0.7902, 0.7002], ["O", 0.3292, 0.6607, 0.2372], ["O", 0.8135, 0.1959, 0.3298], ["Sr", 0.6049, 0.9237, 0.9963]]}, "run_times": ["r²SCAN and HSE06 on the channel's crystal in our DFT code (4 atoms): 11 s on 16 vCPUs (Intel Xeon).", "melt and quench of the insulator on the channel with PET-MAD, 10 runs (290 atoms): 685 to 2,175 s each on 16 vCPUs (AMD EPYC, Intel Xeon).", "r²SCAN relaxation of the stack in our DFT code, 10 runs (380 atoms): 711 to 2,630 s each on 16 vCPUs (Intel Xeon).", "melt, quench and vibrations of the glass with PET-MAD, on its energy's gradient, 6 runs (113 atoms): 4,187 to 4,256 s each on 4 vCPUs (AMD EPYC).", "r²SCAN relaxation of the glass in our DFT code, 6 runs (113 atoms): 149 to 2,155 s each on 16 vCPUs (AMD EPYC, Intel Xeon).", "levels of the glass in our DFT code, once with HSE06 and twice with dielectric-dependent PBE0, 6 runs (113 atoms): 319 to 690 s each on 16 vCPUs (AMD EPYC, Intel Xeon)."]}